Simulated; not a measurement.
{"formula": "LuPuO4", "space_group": "P4/mmm", "property": "relaxed structure and formation energy", "method": {"name": "r²SCAN", "program": "dft", "known_error": "On compounds of Pa to Cm in our tests, with or without rVV10, it missed over 50 measured formation enthalpies by 0.07 to 0.08 eV per atom and 147 volumes by 2.2% on average."}, "notes": ["A learned potential took the relaxation's first steps, and DFT finished it. No distortion of lower symmetry was looked for, except any that an order of spins or orbitals brings, so the crystal may be unstable against one.", "The values with spin–orbit coupling rest on a further run, with no atom moved and the spins started along c. All the others leave it out. With Pa to Cm we haven't tested the coupling's effect on the formation energy against measurement, and it can differ much between functionals and between programs.", "The hull is built from a list of measured and predicted phases of these elements, in the same method. Most of those were relaxed by a learned potential and then loosely by DFT, which in a few left the potential's cell as it was.", "In our tests the cohesive energies of Th to Cm missed by up to 1 eV per atom.", "The density takes Pu's mass number as 244.", "Our list of phases has no other structure of this formula, so none was compared.", "A partly filled 5f shell has several states in r²SCAN, and a calculation can end in one that is up to 0.1 eV per atom above the lowest, with another gap and another ranking of the magnetic orders.", "The moments on plutonium are the spins alone, without the orbital moment, which opposes the spin and is usually as large or larger. The real moments on plutonium, and their order, may be quite different, or they may vanish.", "Plutonium has no stable isotope, so this crystal is radioactive.", "r²SCAN can choose the wrong magnetic order, or give one to a crystal that really has none."], "caution": "Some of these results are doubtful; see the notes after them.", "values": {"formation_energy_eV_per_atom": -3.454, "energy_above_hull_meV_per_atom": 0, "cohesive_energy_eV_per_atom": 6.61, "band_gap_eV": 0.35, "gap_is_direct": false, "least_direct_gap_eV": 0.55, "density_g_per_cm3": 11.0, "volume_Å3_per_atom": 12.15, "magnetic_order": "ferromagnetic", "kind_of_order_is_decided_in_this_method": false, "net_moment_μB_per_formula_unit": 3.0, "formation_energy_with_spin_orbit_eV_per_atom": -3.499, "band_gap_with_spin_orbit_eV": 0.33, "dimensions_of_bonding": 3, "is_polar": false, "nearest_neighbours_Å": {"Pu–O": 2.26, "Lu–O": 2.3}, "neighbours": {"Lu": "8 O at 2.30 Å [LuO₈ cube]", "Pu": "8 O at 2.26 Å [PuO₈ cube]", "O": "2 Pu at 2.26 Å and 2 Lu at 2.30 Å"}, "shortest_distances_of_other_pairs_Å": {"Lu–Lu": 3.72, "Pu–Pu": 3.72, "Lu–Pu": 3.72}, "lowest_mixture_of_other_formulas": [{"formula": "Lu3Pu4O14", "space_group": "C2/m", "share_of_atoms": 0.833, "formation_energy_eV_per_atom": -3.478, "structure_is_by_analogy": true}, {"formula": "Lu6PuO12", "space_group": "R-3", "share_of_atoms": 0.151, "formation_energy_eV_per_atom": -3.651, "structure_is_by_analogy": true}, {"formula": "O2", "space_group": "C2/m", "share_of_atoms": 0.016, "formation_energy_eV_per_atom": -0.028, "structure_is_from": "the Materials Project"}], "energy_above_that_mixture_meV_per_atom": -5}, "structure": {"cell": {"a": 3.722, "c": 5.264}, "sites": [["Lu", "1a", 0, 0, 0], ["Pu", "1d", 0.5, 0.5, 0.5], ["O", "4i", 0, 0.5, 0.2576]], "relaxed_in": "r²SCAN", "before_relaxation": {"source": "a calculated one, made by putting other elements into a structure from the Materials Project or the Crystallography Open Database and relaxing it with the learned potential PET-OMat", "space_group": "P4/mmm", "cell": {"a": 3.726, "c": 5.267}, "sites": [["Lu", "1a", 0, 0, 0], ["Pu", "1d", 0.5, 0.5, 0.5], ["O", "4i", 0, 0.5, 0.256]]}}, "notes_on_the_results": {"notes": ["Through its 8 O, Lu shares edges with 4 Lu and 8 Pu. Through its 8 O, Pu shares edges with 8 Lu and 4 Pu.", "The formation energy is relative to hcp Lu (ferromagnetic in r²SCAN, unlike the real metal; the moments lower that metal by about 25 meV per Lu atom), distorted δ-Pu (not its usual form, antiferromagnetic in r²SCAN, unlike the real metal) and O₂ molecules.", "The magnetic order is undecided, since the lowest states are too close to rank with confidence.", "The gap depends on the order: in r²SCAN and on the same k-points, another state, with opposed spins and no net moment, has a gap that is 0.17 eV wider.", "The band gap is indirect, from M to A. Both edges of the gap belong to the majority spin. The least direct gap within one spin lies at M. r²SCAN puts the filled 5f levels of plutonium too high and the empty ones too low, so the real gap may be much wider than r²SCAN's, as it was by 1.5 to 2 eV in our tests of three dioxides.", "Spin–orbit coupling changes the gap by at most a third, and on average narrows the direct gaps by under a third of the least one, so the bands are taken not to be inverted by it."]}, "run_times": {"relaxation_and_ground_state": ["r²SCAN single point, 16 runs: from 10 s (6 atoms, 150 k-points, light settings) to 63 s (24 atoms, 48 k-points, spin-polarised, light settings) on 4 vCPUs (Intel Xeon), summing to 8.3 min.", "r²SCAN single point, 6 runs (spin-polarised, light settings): from 10 s (12 atoms, 96 k-points) to 43 s (24 atoms, 48 k-points) on 16 vCPUs (Intel Xeon), summing to 2.1 min.", "r²SCAN relaxation (6 atoms, 256 k-points, spin-polarised, 5 steps): 76 s on 4 vCPUs (Intel Xeon).", "r²SCAN single point with band energies, 4 runs (6 atoms, spin-polarised): from 25 s (150 k-points, bands at 12 k-points) to 75 s (512 k-points, bands at 157 k-points) on 4 vCPUs (Intel Xeon), summing to 3.0 min.", "r²SCAN+SOC single point with band energies (6 atoms, 150 k-points, bands at 12 k-points): 90 s on 4 vCPUs (Intel Xeon).", "r²SCAN+SOC single point with band energies (6 atoms, 150 k-points, with a search for the band edges over many further k-points): 42 s on 16 vCPUs (Intel Xeon).", "Together these used 1.7 vCPU-hours."]}}